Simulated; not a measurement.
{"formula": "Sc3AlTe6", "space_group": "Cmc2_1", "property": "relaxed structure and formation energy", "method": {"name": "r²SCAN+rVV10", "program": "dft"}, "notes": ["A learned potential took the relaxation's first steps, and DFT finished it. No distortion of lower symmetry was looked for, except any that an order of spins or orbitals brings, so the crystal may be unstable against one.", "The values with spin–orbit coupling rest on a further run, with no atom moved. All the others leave it out.", "The hull is built from a list of measured and predicted phases of these elements, in the same method. Most of those were relaxed by a learned potential and then loosely by DFT, which in a few left the potential's cell as it was.", "In our tests the cohesive energies of 22 transition metals missed by 0.4 eV per atom on average, and a compound carries its elements' errors in proportion.", "A label such as Sc1 counts that element's sites, in the structure's order.", "The formation energy is relative to hcp Sc (ferromagnetic in r²SCAN+rVV10, unlike the real metal; the moments lower that metal by about 40 meV per Sc atom), fcc Al and trigonal Te.", "Our list of phases has no other structure of this formula, so none was compared.", "Without spin–orbit coupling, a narrow gap in r²SCAN+rVV10 of a compound of Sb, Te, Hg or Tl can be too wide as well as too narrow."], "structure": {"cell": {"a": 11.592, "b": 14.324, "c": 6.958}, "sites": [["Sc", "4a", 0, 0.0934, 0], ["Sc", "8b", 0.1811, 0.4038, 0.1081], ["Al", "4a", 0, 0.2921, 0.6408], ["Te", "4a", 0, 0.2798, 0.2681], ["Te", "4a", 0, 0.4605, 0.7932], ["Te", "8b", 0.1644, 0.0384, 0.3017], ["Te", "8b", 0.1728, 0.2245, 0.8347]], "relaxed_in": "r²SCAN+rVV10", "before_relaxation": {"source": "a calculated one from the Alexandria database", "space_group": "Cmc2_1", "cell": {"a": 11.653, "b": 14.415, "c": 7.005}, "sites": [["Sc", "4a", 0, 0.0937, 0], ["Sc", "8b", 0.1811, 0.4034, 0.1064], ["Al", "4a", 0, 0.2927, 0.6392], ["Te", "4a", 0, 0.2789, 0.2645], ["Te", "4a", 0, 0.4617, 0.7919], ["Te", "8b", 0.1645, 0.0371, 0.3004], ["Te", "8b", 0.1729, 0.2253, 0.8355]]}}, "values": {"formation_energy_eV_per_atom": -1.108, "energy_above_hull_meV_per_atom": 104, "cohesive_energy_eV_per_atom": 4.25, "band_gap_eV": 0.91, "gap_is_direct": true, "least_direct_gap_eV": 0.91, "density_g_per_cm3": 5.33, "volume_Å3_per_atom": 28.88, "magnetic_order": "none", "formation_energy_with_spin_orbit_eV_per_atom": -1.099, "band_gap_with_spin_orbit_eV": 0.84, "least_direct_gap_with_spin_orbit_eV": 0.84, "dimensions_of_bonding": 3, "is_polar": true, "nearest_neighbours_Å": {"Al–Te": 2.6, "Sc–Te": 2.91}, "neighbours": {"Sc1 and Sc2": "7 Te at 2.91 to 3.26 Å", "Al": "4 Te (3 at 2.60 and 1 at 2.64 Å) [AlTe₄ tetrahedron, angles 98 to 119°]", "Te1 and Te4": "1 Al at 2.60 Å and 3 Sc at 2.96 to 3.26 Å", "Te2": "1 Al at 2.64 Å and 4 Sc at 3.14 Å", "Te3": "4 Sc at 2.91 to 3.02 Å"}, "shortest_distances_of_other_pairs_Å": {"Sc–Al": 3.79}, "lowest_mixture_of_other_formulas": [{"formula": "Sc2Te3", "space_group": "Fddd", "share_of_atoms": 0.75, "formation_energy_eV_per_atom": -1.442, "structure_is_from": "the Materials Project"}, {"formula": "Al2Te3", "space_group": "P2_1/c", "share_of_atoms": 0.25, "formation_energy_eV_per_atom": -0.526, "structure_is_from": "the Materials Project"}], "energy_above_that_mixture_meV_per_atom": 104}, "notes_on_the_results": {"notes": ["Through its 7 Te, Sc1 shares edges with 8 Sc and 1 Al, and corners with 2 Sc and 1 Al. Through its 7 Te, Sc2 shares a face with 1 Sc, edges with 5 Sc and 1 Al, and corners with 5 Sc and 3 Al. Through its 4 Te, Al shares edges with 3 Sc, and corners with 7 Sc.", "No moments survive from a start with parallel spins.", "The band gap is direct, at the zone-boundary point k = (0, 1, 0). Here k is in the reciprocal axes of the conventional cell."], "on_the_method": {"known_error": "On compounds with a large volume per atom in our tests, it missed measured formation enthalpies by 0.06 eV per atom and volumes by 1.7% on average. Its competing phases and elements may have used any of our builds. Put on one zero, their energies agreed within 0.13 meV per atom in nine of ten, but about one magnetic run in fifty ended in another state."}}, "run_times": {"relaxation_and_ground_state": ["The learned potential PET-MAD, first guess at the structure, which DFT may not use (20 atoms): 13 s on 4 vCPUs (AMD EPYC).", "r²SCAN+rVV10 single point, 2 runs (20 atoms): 17 s (24 k-points) and 26 s (16 k-points, spin-polarised) on 4 vCPUs (AMD EPYC).", "r²SCAN+rVV10 single point (20 atoms, 64 k-points): 11 s on 16 vCPUs (AMD EPYC).", "r²SCAN+rVV10 relaxation (20 atoms, 48 k-points, 6 steps): 34 s on 16 vCPUs (AMD EPYC).", "r²SCAN+rVV10 single point with band energies, 3 runs (20 atoms, 48 k-points): from 16 s (bands at 11 k-points) to 34 s (bands at 67 k-points) on 16 vCPUs (AMD EPYC), summing to 68 s.", "r²SCAN+rVV10+SOC single point with band energies (20 atoms, 24 k-points, bands at 12 k-points): 39 s on 16 vCPUs (AMD EPYC).", "Together these used 44 vCPU-minutes."]}}